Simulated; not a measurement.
{"formula": "CsAg(NO3)2", "space_group": "C2/m", "property": "Seebeck coefficient against doping and temperature", "of": {"carriers": "electrons"}, "method": {"name": "Boltzmann equation at a constant relaxation time, on HSE06's bands with spin–orbit coupling, as our own script fitted them to its levels and r²SCAN's", "program": "The DFT code and BoltzTraP2 26.3.1", "known_error": "In our only tests with gaps over 1 eV in r²SCAN, on three oxides and TiCoSb, whose gaps reach 2.2 eV, it fell short of all 14 measured coefficients, typically by a third. Our checks add no k-points between the lines that a note describes, so a value can occasionally be off by several times what they show, above all where many bands cross near an edge, as in a supercell."}, "notes": ["Each mass is that of one parabolic band with as many electrons and the same conductivity or Seebeck coefficient.", "While one sign of carrier conducts, the coefficient depends on how the relaxation time changes with energy, and not on its length. The second set of values has scattering in proportion to the density of states, which in doped crystals missed measurements by more, nearly always falling short, and sometimes had the wrong sign.", "Doping only moves the Fermi level in the static crystal's bands, which is crude at 10²¹ per cm³. Phonon drag and polarons are left out, and whether the crystal can be so doped or so heated isn't calculated.", "The remaining notes are on the crystal's structure and ground state.", "r²SCAN puts Cu's and Ag's filled d levels too high, so such a compound's gap is typically 0.8 to 1.5 eV too narrow, and can close."], "caution": "Some of these results are doubtful; see the notes after them.", "structure": {"cell": {"a": 20.633, "b": 5.572, "c": 5.496, "beta": 96.13}, "sites": [["Cs", "4i", 0.0905, 0, 0.286], ["Ag", "4i", 0.3213, 0, 0.1796], ["N", "4i", 0.2597, 0, 0.6617], ["N", "4i", 0.4611, 0, 0.2344], ["O", "4i", 0.2186, 0, 0.8127], ["O", "4i", 0.2408, 0, 0.436], ["O", "4i", 0.3196, 0, 0.7322], ["O", "4i", 0.4786, 0, 0.7414], ["O", "8j", 0.0702, 0.3051, 0.7781]], "relaxed_in": "r²SCAN", "starting_structure": "a calculated one from the Materials Project"}, "values": {"net_doping_per_cm3": [1e+18, 1e+19, 1e+20, 1e+21], "seebeck_coefficient_microvolt_per_K": {"300 K": [-699, -500, -302, -111], "600 K": [-759, -560, -362, -165], "900 K": [-787, -589, -390, -191]}, "seebeck_coefficient_with_scattering_by_density_of_states_microvolt_per_K": {"300 K": [-680, -482, -283, -86], "600 K": [-740, -542, -344, -150], "900 K": [-782, -583, -385, -191]}, "seebeck_coefficient_by_axis_microvolt_per_K": {"best conducting": {"300 K": [-700, -501, -303, -114], "600 K": [-762, -564, -365, -169], "900 K": [-791, -592, -394, -195]}, "second": {"300 K": [-699, -500, -302, -107], "600 K": [-754, -555, -357, -159], "900 K": [-782, -583, -385, -186]}, "third": {"300 K": [-667, -469, -270, null], "600 K": [null, null, null, null], "900 K": [null, null, null, null]}}, "conductivity_over_relaxation_time_1e18_per_ohm_m_s": {"300 K": [0.0084, 0.084, 0.83, 7.6], "600 K": [0.0067, 0.067, 0.66, 6.0], "900 K": [0.0054, 0.054, 0.54, 4.9]}, "conductivity_over_relaxation_time_by_axis_1e18_per_ohm_m_s": {"best conducting": {"300 K": [0.015, 0.15, 1.5, 14], "600 K": [0.013, 0.13, 1.3, 12], "900 K": [0.01, 0.1, 1.0, 9.6]}, "second": {"300 K": [0.0093, 0.093, 0.92, 8.4], "600 K": [0.0073, 0.073, 0.72, 6.4], "900 K": [0.0057, 0.057, 0.57, 5.1]}, "third": {"300 K": [0.00035, 0.0035, 0.034, null], "600 K": [null, null, null, null], "900 K": [null, null, null, null]}}, "fermi_level_above_the_conduction_band_bottom_eV": {"300 K": [-0.16, -0.1, -0.03, 0.05], "600 K": [-0.36, -0.24, -0.12, 0.02], "900 K": [-0.58, -0.4, -0.22, -0.02]}, "conductivity_mass_in_electron_masses": {"300 K": [3.4, 3.4, 3.4, 3.7], "600 K": [4.2, 4.2, 4.2, 4.7], "900 K": [5.2, 5.2, 5.2, 5.7]}, "seebeck_mass_in_electron_masses": {"300 K": [4.9, 4.9, 4.8, 4.1], "600 K": [3.9, 3.9, 3.9, 3.5], "900 K": [3.2, 3.2, 3.2, 3.0]}, "highest_power_factor_over_relaxation_time_1e10_W_per_m_K2_s": {"300 K": 11, "600 K": 17, "900 K": 18}, "doping_at_that_power_factor_per_cm3": {"300 K": 5e+20, "600 K": 8e+20, "900 K": 1e+21}, "seebeck_coefficient_at_that_power_factor_microvolt_per_K": {"300 K": -172, "600 K": -185, "900 K": -191}, "gap_of_these_bands_eV": 4.46}, "ground_state": {"method": "r²SCAN", "program": "dft", "energy_above_hull_meV_per_atom": 0, "magnetic_order": "none"}, "notes_on_the_results": {"notes": ["The bands are r²SCAN's, corrected by a fit to HSE06's own levels at 36 k-points. Near the edges the fit misses a point that is left out of it by about 2 meV, on average.", "The bands have a gap of 4.46 eV, against a gap of 3.01 eV in r²SCAN with spin–orbit coupling.", "Within 0.3 eV of their bottom, the conduction bands have minima at the zone-boundary point k = (0.5, 0.5, 0) (one valley, shared by 2 bands). Here k is in the reciprocal axes of the conventional cell. Valleys with a barrier of under 15 meV between them count as one. Where two bands cross, the interpolation can make the crossing look like a valley.", "The sums count the calculated bands' states within 1.2 eV of the band edges, with BoltzTraP2's limit on the Fermi function's argument (fd._FD_XMAX) set to 60. For the second set, our script finds the mean squared velocity at each energy in bins of 0.005 meV, on up to eight randomly shifted k-meshes.", "BoltzTraP2 interpolated the bands from 1,092 k-points that symmetry leaves distinct, and misses further points near the edges by about 1 meV. The crystal's lattice planes lie up to 10.3 Å apart, so each k-point near a band edge was put on a line of 16 across the zone, at right angles to those planes. As a check, the sums were repeated with lines of half as many, and with a Fourier series that is smoother from one line to the next, each time with other random shifts. That changes the given tables of Seebeck coefficients and conductivities by 1% or less, with a coefficient's size taken as at least 86 μV/K and at most 500. The values along an axis are null wherever it conducts under 2% as well as the best, since the fit's errors of a few meV can exceed the bands' own dispersion along it.", "The values without an axis are for grains of all orientations side by side. In so low a symmetry the axes are the conductivity's principal ones, which are found anew at each doping and temperature. It can conduct under 5% as well along the third as it does at best, so the coefficient there is of little use.", "The highest power factor is sought among the dopings of 10¹⁷ to 10²¹ per cm³ that give the coefficient the carriers' own sign, and leave the Fermi level within 0.5 eV of the gap. At 900 K it is still rising at one of those limits."]}, "run_times": {"this_property": ["r²SCAN+SOC single point with band energies, 4 runs (20 atoms, 36 k-points): from 13 s (bands at 9 k-points) to 50 s (bands at 73 k-points) on 16 vCPUs, summing to 1.8 min.", "Gaussian-process model of a hybrid's correction to the bands, 3 runs: 1 to 2 s each on 4 vCPUs (Intel Xeon), summing to 5 s.", "HSE06+SOC single point with band energies, 3 runs (20 atoms, 15 k-points, light settings): from 37 s (bands at 9 k-points) to 2.3 min (bands at 12 k-points) on 32 vCPUs, summing to 4.0 min.", "r²SCAN+SOC single point with band energies, 10 runs (20 atoms, 36 k-points, bands at 100 k-points): 46 s to 4.2 min each on 16 vCPUs, summing to 15 min.", "BoltzTraP2, band interpolation and Boltzmann transport, 3 runs (20 atoms, 13 bands): from 18 s (550 irreducible k-points) to 27 s (1,092 irreducible k-points) on 4 vCPUs (Intel Xeon), summing to 69 s.", "BoltzTraP2, band interpolation and search for valleys (20 atoms, 13 bands, 98 irreducible k-points): 3 s on 4 vCPUs (Intel Xeon).", "Together these used 6.8 vCPU-hours."]}}